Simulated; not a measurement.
{"film": "amorphous InGaZnO₄", "defect": "an oxygen vacancy", "method": "Plane-wave PAW DFT in VASP 6.6.1, with the potentials In_d, Ga_d_GW, Zn, O and H, at 450 eV, in a periodic amorphous cell of about 72 metal atoms, made self-consistent at the one k-point (¼, ¼, ¼). Each run begins with a rough one in PBEsol, which in a charged cell gives a BRMIX warning, as it starts from neutral atoms. Every run is a single point at a structure that r²SCAN relaxed in our DFT code, in a cell that a learned potential had quenched. A defect's structure is a minimum from a search about one site. It needn't be the lowest there, nor its charge the stable one. The cell has one defect for about 100 O, and a uniform background cancels any charge. Its O are matched to the perfect film's by the least movement, which also names any vacant site, and a distance from the defect is from the nearest of that site and its H. r²SCAN and LAK are meta-GGAs, and HSE06 is a screened hybrid. A shift is a core electron's binding energy, as XPS sees it, less its element's mean in the perfect cell. An initial-state shift has no hole, and is that of the depth of r²SCAN's 1s level, for the metals too. A shift with the hole comes from the cost in total energy of taking an electron from one atom's O 1s, In 3d, Ga 2p or Zn 2p shell and out of the cell, while the valence electrons relax, without spin, and the atoms and the other core electrons are held. That cost less the 1s level's depth is set against its mean over eight O, or two atoms of that metal, drawn at random from the perfect cell, and the difference is added to the initial-state shift. A defect's cell is aligned with the perfect one on the levels of the half of the atoms that lie furthest from the defect. The atoms described are any hydroxyl's O, the nearest metal to any H on metal and, where electrons are trapped, the nearby metal or pair of metals whose spheres gain most s electrons in r²SCAN. Beside an H, those must also match the metals that hold the electrons in our DFT code. If that leaves no O or no metal, the most changed one is added, which is that within 4 Å whose 1s level the defect moves most, up or down. In, Ga and Zn count as bonded to O within 2.65, 2.35 and 2.5 Å, and to H within 2.45, 2.2 and 2.25, and H to O within 1.3.", "film's_making": "The film is modelled by 8 cubic, periodic and stoichiometric cells of 168 atoms, with no surface and no hydrogen of their own. A learned potential cooled each from a melt, at 10 K/ps from 1,900 to 700 K, at no pressure. r²SCAN relaxed the cells to zero pressure, though a cube keeps a shear stress of about 1 GPa, and aged them: it put a vacancy (neutral, and +2) or a proton at each O, or a hydride beside each metal atom, relaxed, undid that and relaxed again, and kept any form that was over 0.04 eV lower with no O–O or metal–metal bond. A wider search can still find lower ones. A sputtered or ALD film isn't made so, and its structure may differ.", "known_errors": "An initial-state shift can have the wrong sign beside a defect: in our first 450 or so defects, r²SCAN's hole added 0.4 to 1.0 eV at a hydroxyl, and took 0.3 to 1.0 eV from a metal with trapped electrons, 0.2 ± 0.1 from a hydride's metal and 0.1 ± 0.2 from an O beside a vacancy. Beside a charged defect that was alone, with no free carriers, the shifts would be roughly 0.2 eV higher for each positive charge and lower for each negative one, which can be 100% of them, and that isn't added. The few drawn atoms leave the zero of the shifts with a hole unsure by about 0.04 eV, or 8% of a shift of 0.5 eV. In five defects' cells, a cutoff of 600 eV or four k-points moved r²SCAN's shifts by at most 0.01 eV, or 2% of their mean size. Between gases, such shifts were within about 5% of those of PySCF with all electrons, though each metal had only two or three gases. No larger cell was tried, and no second code has repeated a film.", "lab_check": "Against hydroxyls' measured O 1s shifts in eight crystalline hydroxides and oxyhydroxides, r²SCAN's were 14% (0.16 eV) off on average, mostly too small, which passes our bar of 25%. LAK's and HSE06's were 12% off. In amorphous InGaZnO₄, ZnGa₂O₄ and ZnAl₂O₄, seven separations of O 1s from a metal's line, less the same in that metal's own oxide, were 92% (0.23 eV) off in r²SCAN, which misses that bar, though the sources themselves scatter by 0.1 to 0.3 eV. The shifts of metal–metal bonds in GaSe and InSe had the right sign and were 33% too small, but are too few for a test. No shift at a vacancy or a hydride was checked.", "series": "XPS shifts: oxygen vacancies in amorphous InGaZnO₄", "cell": {"name": "cell 7, site 126", "atoms_with_no_defect": "In24 Ga24 Zn24 O96", "side_Å": 12.85, "film's_density_g/cm³": 5.84}, "charge": "+2", "metals_about_the_vacant_site_in_the_perfect_film": "In3Ga", "atoms_within_4_Å_of_the_defect_or_described_below,_by_their_numbers_in_this_cell,_xyz_in_Å": "the vacant site: 0.00 0.00 0.00; O 118: -0.43 0.67 -1.69; O 94: 1.95 0.44 0.75; In 14: -1.25 -1.24 -1.35; Ga 40: 1.21 -1.08 1.54; O 127: -0.35 -0.44 2.32; In 17: 1.42 1.56 -1.13; O 107: -2.81 0.02 -0.37; In 15: -2.33 -0.14 1.66; O 122: 1.28 -2.56 0.41; O 130: -1.57 -2.53 0.35; O 90: 0.55 2.94 0.31; O 115: 0.38 -2.17 -2.22; O 151: -1.69 1.95 2.12; O 106: 2.99 0.31 -1.65; Zn 65: -0.13 1.25 3.31; Ga 43: -1.15 3.27 0.87; Ga 46: -0.38 1.21 -3.48; Ga 28: 2.80 1.52 1.95; Ga 33: -0.17 -3.73 0.35; Ga 44: -3.20 1.62 -1.21; O 79: -2.29 3.15 -0.63", "about_this_form": ["A wider search in r²SCAN has since found a lower form at this site and charge."], "atoms": [{"line": "O 1s of atom 107", "is": "the most changed O within 4 Å", "neighbours_(and_how_many_O_each_metal_has)": "Ga at 1.85 Å (4 O), In at 2.09 Å (5 O), In at 2.23 Å (5 O)", "from_the_defect_Å": 2.83, "in_the_perfect_film": "Ga at 1.91 Å (5 O), Zn at 2.11 Å (4 O), In at 2.12 Å (6 O), In at 2.44 Å (6 O)", "moved_from_there_Å": 0.35, "initial-state_shift_in_r²SCAN_eV": 0.52, "of_which_the_change_from_the_perfect_film_eV": 0.31, "shift_with_the_hole_eV": {"r²SCAN": 0.37, "LAK": 0.39, "HSE06": 0.42}}, {"line": "Ga 2p of atom 44", "is": "the most changed metal within 4 Å", "neighbours": "O at 1.85, 1.87, 1.89 and 1.95 Å; nearest metal Zn at 3.12 Å", "from_the_defect_Å": 3.78, "in_the_perfect_film": "O at 1.88, 1.91, 1.94, 1.96 and 2.04 Å; nearest metal Zn at 2.88 Å", "moved_from_there_Å": 0.18, "initial-state_shift_in_r²SCAN_eV": 0.9, "of_which_the_change_from_the_perfect_film_eV": 0.43, "shift_with_the_hole_eV": {"r²SCAN": 0.86, "LAK": 0.9, "HSE06": 0.91}}], "other_atoms_within_4_Å": {"columns": "the atom (and its neighbours), its distance from the defect in Å, its initial-state shift in r²SCAN, and the change in that from the perfect film, in eV", "rows": ["O 118 (In2Ga, was InGa2) 1.87 -0.04 -0.06", "O 94 (InGa2) 2.13 -0.07 0.17", "In 14 (5 O, was 6 O) 2.22 0.00 0.30", "Ga 40 (4 O, was 5 O) 2.24 -0.15 0.17", "O 127 (InGaZn, was InGaZn2) 2.39 0.02 0.23", "In 17 (6 O) 2.40 -0.05 -0.14", "In 15 (5 O, was 6 O) 2.87 0.47 0.12", "O 122 (InGa2) 2.89 0.31 0.30", "O 130 (InGaZn, was In2GaZn) 3.00 0.28 -0.02", "O 90 (InGa2) 3.01 0.27 0.12", "O 115 (InZn2) 3.13 -0.42 0.30", "O 151 (In2GaZn) 3.34 0.70 -0.04", "O 106 (In2Ga) 3.43 -0.25 0.09", "Zn 65 (4 O) 3.55 0.41 0.19", "Ga 43 (4 O) 3.57 0.41 0.07", "Ga 46 (4 O) 3.70 -0.40 -0.14", "Ga 28 (4 O) 3.74 -0.02 0.06", "Ga 33 (4 O) 3.75 0.10 0.02", "O 79 (Ga3) 3.94 0.89 0.15"]}, "initial-state_shifts_in_r²SCAN_of_the_cell's_95_O": {"mean_change_from_the_perfect_film_of_the_11_within_4_Å_eV": 0.14, "greatest_eV": {"here": 1.04, "at_the_same_sites_in_the_perfect_film": 0.81}, "number_over_+0.8_eV": {"here": 3, "at_the_same_sites_in_the_perfect_film": 1}}, "rough_addition_to_the_shifts_beside_the_defect_if_it_were_alone,_with_no_background_or_free_carriers,_as_a_point_charge_in_the_film's_calculated_static_permittivity_eV": 0.4, "mean_seconds_for_one_hole_on_16_vCPUs,_with_the_last_two_starting_from_r²SCAN's_orbitals": {"the start in PBEsol": 220, "r²SCAN": 357, "LAK": 451, "HSE06": 2484}, "run_times": ["r²SCAN ground state, with core levels and field gradients, in VASP, 2 runs (167 to 168 atoms): 541 to 552 s each on 16 vCPUs (AMD EPYC, Intel Xeon).", "single points with a core hole in r²SCAN, then LAK, then HSE06, in VASP, 2 runs (167 atoms): 2,908 to 4,120 s each on 16 vCPUs (AMD EPYC, Intel Xeon).", "LAK ground state, with core levels and field gradients, in VASP (167 atoms): 1,160 s on 16 vCPUs (AMD EPYC).", "HSE06 ground state, with core levels and field gradients, in VASP (167 atoms): 3,453 s on 16 vCPUs (AMD EPYC)."]}